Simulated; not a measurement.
{"formula": "Cu2HfS3", "space_group": "P2_1/m", "property": "large polarons", "method": {"name": "r²SCAN, by Fröhlich's model and Feynman's solution of it, from the band masses, the Born charges and the vibrations at Γ", "program": "dft", "known_error": "In our tests on six simple semiconductors and halides, the electrons' coupling lay within 20% of the value that follows from measurements in five (listed by Devreese, arXiv:cond-mat/0004497) and was half of it in CuCl (whose measured phonon we took from memory), and holes, edges of d or f bands and compounds of Pb, Bi or Po weren't tested."}, "notes": ["Spin–orbit coupling is left out. Where an edge is made of the levels of Hf, other than s levels, it can change that carrier's mass severalfold, and the other values change with the mass.", "Masses are in electron masses, at the polar phonons' energy from each band edge, and α is the Fröhlich coupling. The model leaves out short-range forces, which can trap a carrier whatever its α.", "Here k is in the reciprocal vectors of the cell that is given.", "The remaining notes are on the crystal's structure and ground state.", "r²SCAN puts Cu's and Ag's filled d levels too high, so such a compound's gap is typically 0.6 to 1.1 eV too narrow, and can close."], "caution": "Some of these results are doubtful; see the notes after them.", "values": {"electron_frohlich_coupling": null, "electron_polaron_binding_meV": null, "electron_polaron_mass_m_e": null, "hole_frohlich_coupling": 0.868, "hole_polaron_binding_meV": 26, "hole_polaron_mass_m_e": 0.73, "mean_longitudinal_polar_phonon_meV": 30}, "structure": {"cell": {"a": 6.153, "b": 3.68, "c": 10.117, "beta": 94.22}, "sites": [["Cu", "2e", 0.0537, 0.25, 0.413], ["Cu", "2e", 0.6433, 0.25, 0.2571], ["Hf", "2e", 0.9876, 0.25, 0.8285], ["S", "2e", 0.2062, 0.25, 0.627], ["S", "2e", 0.2773, 0.25, 0.2483], ["S", "2e", 0.7803, 0.25, 0.0539]], "relaxed_in": "r²SCAN", "starting_structure": "a guess, made by putting other elements into another crystal's structure, and relaxing or resizing it with learned potentials"}, "ground_state": {"method": "r²SCAN", "program": "dft", "energy_above_hull_meV_per_atom": 0, "magnetic_order": "none"}, "notes_on_the_results": {"notes": ["ε∞ is 8.85 and ε₀ is 16.8, and 1/ε∞ − 1/ε₀, as a mean over directions, is 0.0499. The longitudinal polar modes that screen most lie between 21 and 39 meV.", "Electrons, at the zone-boundary point k = (0.5, 0, −0.5): the conductivity mass is 0.93, and α uses ⟨√m⟩² = 1.6. Summed over the polar modes, α is 1.30, and with a mean phonon of 30 meV the length √(ħ/2mω) is 9.0 Å. The polaron is bound by 39.5 meV, and its mass is 1.3. With the band's anisotropy, the coupling is taken to add to the polaron's mass as α = 1.85 would in a round band. By direction and band, the masses run from about 0.49 to 30 or more, so one mass stands for them only roughly. None of these numbers for the electrons counts as a value, since in r²SCAN another valley at the zone-boundary point k = (0, 0, 0.5), or a flat stretch of the band, lies within 0.05 eV of their edge, and the model leaves that out.", "Holes, at Γ: the conductivity mass is 0.59, and α uses ⟨√m⟩² = 0.72. Summed over the polar modes, α is 0.87, and with a mean phonon of 30 meV the length √(ħ/2mω) is 13.3 Å. The polaron is bound by 26.1 meV, and its mass is 0.73. With the band's anisotropy, the coupling is taken to add to the polaron's mass as α = 1.20 would in a round band. By direction and band, the masses run from about 0.28 to 2.5 or more, so one mass stands for them only roughly.", "With so narrow a calculated gap, ε∞ and a light band's mass can be far off, and the polarons' values with them."]}, "run_times": {"this_property": ["r²SCAN DFPT Γ-point phonons, permittivity and Born charges with their ground state (12 atoms, 100 k-points, further k-points of its own for the field's response): 2.6 min on 16 vCPUs (Intel Xeon).", "r²SCAN single point with band energies, 2 runs (12 atoms, 100 k-points, bands at 105 k-points): 7 to 13 s each on 16 vCPUs.", "r²SCAN single point with band energies, 3 runs (12 atoms, 100 k-points): from 20 s (bands at 5 k-points) to 31 s (bands at 15 k-points) on 4 vCPUs (Intel Xeon), summing to 74 s.", "Together these used 52 vCPU-minutes."]}}